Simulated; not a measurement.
{"formula": "Ca2Pd5Ga4", "space_group": "Fmmm", "property": "Bader charges", "method": {"name": "r²SCAN, with Bader's analysis of the density", "program": "our DFT code", "known_error": "In our tests on over 100 crystals, our DFT code's and VASP's mean charges of an element differed by 0.01 e in the median, and by about 0.3 e at most, in perchlorates, where our DFT code's match a calculation with all the electrons."}, "notes": ["Sites are numbered by element in the order of the structure's list, and are given only where an element's atoms differ by 0.05 e or more.", "A Bader charge is not an oxidation state: in a salt it's usually smaller, and in an alloy it also counts how the atoms share the space.", "Our own script averages the atoms' charges, and gives any maximum of the density on a bond between two like atoms of a non-metal or metalloid to those atoms.", "Electrons between the atoms, as in an electride, count as an atom's unless the density has a maximum there."], "structure": {"cell": {"a": 5.67, "b": 9.582, "c": 15.234}, "sites": [["Ca", "8i", 0, 0, 0.3725], ["Pd", "4a", 0, 0, 0], ["Pd", "8e", 0.25, 0.25, 0], ["Pd", "8f", 0.25, 0.25, 0.25], ["Ga", "16m", 0, 0.1587, 0.1292]], "relaxed_in": "r²SCAN", "starting_structure": "a calculated one from the Alexandria database"}, "values": {"mean_charges_e": {"Ca": 1.46, "Pd": -0.77, "Ga": 0.23}, "charges_of_unlike_sites_e": {"Pd1": -0.75, "Pd2": -0.68, "Pd3": -0.87}, "mean_basin_volumes_Å3": {"Ca": 14.6, "Pd": 22.2, "Ga": 16.7}}, "ground_state": {"method": "r²SCAN", "program": "our DFT code", "energy_above_hull_meV_per_atom": 46, "magnetic_order": "none"}, "run_times": {"this_property": ["Our DFT code, r²SCAN single point with Bader charges (11 atoms, 448 k-points): 37 s on 4 vCPUs (AMD EPYC)."]}}